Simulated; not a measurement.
{"formula": "MgCrO4", "space_group": "Cmcm", "property": "surface energy and band edges", "of": {"face": "(1 1 2)", "termination": "O, with O at 1.01 Å beneath it as cut"}, "method": {"name": "r²SCAN on a slab, with HSE06 for the band edges that are marked so", "program": "dft", "known_error": "In our tests on ten faces, ionisation energies were on average 0.4 eV off in HSE06 and 0.8 in r²SCAN, and up to 1.1 and 1.7 too low (MgO), and seven faces' affinities 0.3 and 0.4 eV off on average, and up to 0.9 and 1.2; the surface energy is untested."}, "notes": ["The band edges are the crystal's own, and leave out the face's states in the gap.", "The cut isn't flat, but goes round some atoms.", "The cut breaks 10.8 Mg–O (2.07 to 2.10 Å) bonds per nm², for the two new faces together.", "The slab is bare and stoichiometric. A learned potential (PET-OMat) chose its cut and starting positions, from which r²SCAN relaxed it, with its middle held. A reconstruction may have been missed.", "The remaining notes are on the crystal's structure and ground state.", "In a chromate or an alkali metal's vanadate, the gap in r²SCAN can be too wide, as four were by 15 to 23% in our tests."], "values": {"surface_energy_J_per_m2": 0.58, "ionisation_energy_eV": 8.41, "electron_affinity_eV": 5.73, "ionisation_energy_hse06_eV": 9.13, "electron_affinity_hse06_eV": 5.35, "gap_at_face_eV": 2.14, "filled_surface_states_above_valence_top_eV": 0.53, "tensile_surface_stress_averaged_over_directions_N_per_m": 0.3, "outer_atoms_move_out_from_slab_middle_A": {"O": 0.21}}, "structure": {"cell": {"a": 5.485, "b": 8.314, "c": 6.345}, "sites": [["Mg", "4a", 0, 0, 0], ["Cr", "4c", 0, 0.3587, 0.25], ["O", "8f", 0, 0.2467, 0.0438], ["O", "8g", 0.2479, 0.973, 0.25]], "relaxed_in": "r²SCAN", "starting_structure": "a calculated one from the Materials Project", "slab": {"atoms": 72, "thickness_A": 15.6, "surface_cell": {"a": 4.98, "b": 11.19, "gamma": 95.4}}}, "ground_state": {"method": "r²SCAN", "program": "dft", "energy_above_hull_meV_per_atom": 0, "magnetic_order": "none"}, "notes_on_the_results": {"notes": ["Another cut of this face gives 0.6 J/m²."]}, "run_times": {"this_property": ["The learned potential PET-OMat, first guess at the structure, which DFT may not use (12 atoms): 8 s on 4 vCPUs (Intel Xeon).", "The learned potential PET-OMat, screening and relaxations of candidate slabs, 3 runs (at most 128 atoms): from 83 s (1 face) to 12 min (13 faces) on 16 vCPUs, summing to 15 min.", "r²SCAN relaxation in a fixed cell (60 atoms, 6 k-points, cell with vacuum, 5 steps): 22 s on 16 vCPUs (AMD EPYC).", "r²SCAN single point, 3 runs: from 6 s (12 atoms, 80 k-points) to 1.9 min (60 atoms, 8 k-points, cell with vacuum) on 4 vCPUs, summing to 2.3 min.", "r²SCAN relaxation in a fixed cell, 7 runs (cell with vacuum): from 13 s (36 atoms, 12 k-points, 5 steps) to 45 s (72 atoms, 8 k-points, 6 steps) on 16 vCPUs (AMD EPYC), summing to 3.5 min.", "r²SCAN single point, 10 runs (cell with vacuum): from 11 s (60 atoms, 6 k-points) to 30 s (84 atoms, 8 k-points) on 16 vCPUs (AMD EPYC), summing to 3.2 min.", "r²SCAN single point, 2 runs: 8 s (12 atoms, 120 k-points) and 22 s (36 atoms, 6 k-points, cell with vacuum) on 4 vCPUs (AMD EPYC).", "r²SCAN single point with band energies, 4 runs (cell with vacuum): from 36 s (60 atoms, 20 k-points, bands at 22 k-points) to 54 s (84 atoms, 8 k-points, bands at 18 k-points) on 16 vCPUs (AMD EPYC), summing to 3.0 min.", "r²SCAN single point with band energies, 2 runs (12 atoms, bands at 1 k-point): 7 s (64 k-points) and 8 s (84 k-points) on 4 vCPUs (AMD EPYC).", "HSE06 single point with band energies (12 atoms, 84 k-points, bands at 1 k-point): 16 s on 16 vCPUs (AMD EPYC).", "HSE06 single point, 4 runs (6 k-points, cell with vacuum): from 29 s (36 atoms) to 83 s (60 atoms) on 16 vCPUs (AMD EPYC), summing to 4.5 min.", "Together these used 8.1 vCPU-hours.", "These runs were for 4 cuts of its faces together."]}}